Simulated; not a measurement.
{"formula": "Mn2IrS6", "space_group": "P-1", "property": "electric field gradients and quadrupole couplings", "method": {"name": "r²SCAN+rVV10", "program": "dft", "known_error": "These runs use the DFT code's usual PAW data, as the ground state did."}, "notes": ["The gradients are for atoms at rest. Vzz is the tensor's principal value of largest size. A coupling is the size of eQVzz/h, for the isotope's tabulated quadrupole moment Q (Stone, IAEA, INDC(NDS)-0833, 2021). A site's number counts its element's sites in the structure's order.", "Spin–orbit coupling is left out, which can move the gradients at and beside Ir. In our tests it moved some heavy elements' by next to nothing, and Bi's in Bi₂Se₃ by over half.", "The gradients are those of the magnetic state, whose order, uneven filling of the orbitals or slight distortion can give a site a gradient or an asymmetry that the structure's symmetry forbids. Where it makes a site's atoms differ, the largest is given. An NQR line leaves out the hyperfine field of that order, which would split it.", "The remaining notes are on the crystal's structure and ground state.", "r²SCAN+rVV10 can choose the wrong magnetic order, or give one to a crystal that really has none."], "caution": "Some of these results are doubtful; see the notes after them.", "values": {"sites": {"Mn1": {"Vzz_1e21_V_per_m2": 2.03, "asymmetry": 0.45, "isotope": "55Mn", "quadrupole_coupling_size_MHz": 16.2, "highest_NQR_line_MHz": 4.68}, "Mn2": {"Vzz_1e21_V_per_m2": 1.51, "asymmetry": 0.89, "isotope": "55Mn", "quadrupole_coupling_size_MHz": 12.1, "highest_NQR_line_MHz": 3.25}, "Ir": {"Vzz_1e21_V_per_m2": -26.7, "asymmetry": 0.35, "Vzz_axis": "towards a neighbouring S", "isotope": "191Ir", "quadrupole_coupling_size_MHz": 526, "highest_NQR_line_MHz": 268}, "S1": {"Vzz_1e21_V_per_m2": -9.16, "asymmetry": 0.61, "isotope": "33S", "quadrupole_coupling_size_MHz": 15.4, "highest_NQR_line_MHz": 8.16}, "S2": {"Vzz_1e21_V_per_m2": -4.59, "asymmetry": 0.78, "isotope": "33S", "quadrupole_coupling_size_MHz": 7.7, "highest_NQR_line_MHz": 4.22}, "S3": {"Vzz_1e21_V_per_m2": -2.12, "asymmetry": 0.32, "isotope": "33S", "quadrupole_coupling_size_MHz": 3.56, "highest_NQR_line_MHz": 1.81}, "S4": {"Vzz_1e21_V_per_m2": 10.2, "asymmetry": 0.8, "isotope": "33S", "quadrupole_coupling_size_MHz": 17.1, "highest_NQR_line_MHz": 9.4}, "S5": {"Vzz_1e21_V_per_m2": -2.3, "asymmetry": 0.22, "isotope": "33S", "quadrupole_coupling_size_MHz": 3.86, "highest_NQR_line_MHz": 1.94}, "S6": {"Vzz_1e21_V_per_m2": -4.7, "asymmetry": 0.62, "isotope": "33S", "quadrupole_coupling_size_MHz": 7.88, "highest_NQR_line_MHz": 4.19}}}, "structure": {"cell": {"a": 6.533, "b": 7.678, "c": 7.791, "alpha": 97.86, "beta": 102.36, "gamma": 115.08}, "sites": [["Mn", "2i", 0.234, 0.1549, 0.1531], ["Mn", "2i", 0.2485, 0.8302, 0.8364], ["Ir", "2i", 0.2822, 0.4987, 0.4991], ["S", "2i", 0.116, 0.7234, 0.5156], ["S", "2i", 0.1269, 0.4064, 0.1723], ["S", "2i", 0.1281, 0.0759, 0.8365], ["S", "2i", 0.3597, 0.2288, 0.4737], ["S", "2i", 0.378, 0.9244, 0.1532], ["S", "2i", 0.391, 0.5975, 0.8235]], "relaxed_in": "r²SCAN+rVV10", "starting_structure": "a calculated one from the Alexandria database"}, "ground_state": {"method": "r²SCAN+rVV10", "program": "dft", "energy_above_hull_meV_per_atom": 64, "magnetic_order": "antiferromagnetic"}, "notes_on_the_results": {"notes": ["By Löwdin's projections in the DFT code, Ir's d orbitals hold 7.70 electrons, and dxy + dx²−y² − (dxz + dyz)/2 − dz² is −0.36, with z along the axis of Vzz. These counts move charge from anions to cations, so they compare only between sites with like neighbours, and to about 0.03 electron. A positive imbalance makes Vzz more positive, but uneven p orbitals, which aren't counted, often outweigh it.", "The gradient at Ir is less sure than the known error says.", "Where the asymmetry is near 1, Vzz's sign and axis say little.", "The remaining notes are on the crystal's structure and ground state.", "The crystal's relaxation began in space group C2/m with 9 atoms in the primitive cell, and didn't keep that symmetry.", "Against the structure on which the magnetic orders were first compared, the lowest one's relaxation shifts atoms by up to 0.22 Å.", "The ground state's band edges weren't searched for again with spin–orbit coupling, so its gap with that may be too wide.", "Calculated moments can open a gap as narrow as this crystal's in one that is really a metal, as r²SCAN's do in TaSe₂, though a real gap may also be wider."]}, "run_times": {"this_property": ["r²SCAN+rVV10 single point with electric field gradients (36 atoms, 160 k-points, spin-polarised): 5.6 min on 16 vCPUs (Intel Xeon).", "r²SCAN+rVV10 single point (36 atoms, 160 k-points, spin-polarised): 4.5 min on 16 vCPUs (AMD EPYC).", "Together these used 2.7 vCPU-hours."]}}